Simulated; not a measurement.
{"formula": "TmCuPb", "space_group": "P6_3mc", "property": "Seebeck coefficient against doping and temperature", "of": {"carriers": "electrons"}, "method": {"name": "Boltzmann equation at a constant relaxation time, on HSE06's bands without spin–orbit coupling, as our own script fitted them to its levels and r²SCAN's", "program": "Our DFT code and BoltzTraP2 26.3.1", "known_error": "In our tests on five undoped semimetals at 300 K, it had the wrong sign in two, and missed the measured coefficients by 8 to 79 μV/K, while it gave another, Fe₂VAl, a false gap of about 1 eV. In later tests with our DFT code on ScAs and WSi₂, whose bands overlap by over 1 eV, it had the right signs, and missed their small coefficients by up to 7 μV/K. Our only test on a doped crystal whose bands overlap by over 0.1 eV in r²SCAN was Cu₃SbSe₄, which is really a semiconductor, and there it missed measured coefficients by up to 370 μV/K. Those tests were with spin–orbit coupling."}, "notes": ["Each mass is that of one parabolic band with as many electrons and the same conductivity or Seebeck coefficient. Those are of the electrons alone, and count the undoped crystal's own among them.", "The values without an axis are for grains of all orientations side by side.", "While one sign of carrier conducts, the coefficient depends on how the relaxation time changes with energy, and not on its length. The second set of values has scattering in proportion to the density of states, which in doped crystals missed measurements by more, nearly always falling short, and sometimes had the wrong sign. Among undoped semimetals it had the measured sign in CoSi, NbP, NbAs, TaAs and ScAs, but on r²SCAN's bands not in Fe₂VAl.", "Doping only moves the Fermi level in the static crystal's bands, which is crude at 10²¹ per cm³. Phonon drag and polarons are left out, and whether the crystal can be so doped or so heated isn't calculated.", "The remaining notes are on the crystal's structure and ground state.", "A real form can lie above another if it is made at high pressure or temperature. DFT can also misrank two forms, as r²SCAN puts rutile above anatase, and hcp Co above bcc.", "Tm is calculated as trivalent, with its 4f electrons held in the core, so their moment and levels are left out. Its PAW file is pslibrary's, regenerated with an added f projector that was set by agreement with VASP.", "The ground state's values with spin–orbit coupling are our DFT code's without it, plus the changes that VASP finds in r²SCAN, since our DFT code can't add it with our PAW files that hold 4f electrons in the core."], "caution": "Some of these results are doubtful; see the notes after them.", "structure": {"cell": {"a": 4.533, "c": 7.281}, "sites": [["Tm", "2a", 0, 0, 0], ["Cu", "2b", "1/3", "2/3", 0.1648], ["Pb", "2b", "1/3", "2/3", 0.7692]], "relaxed_in": "r²SCAN", "starting_structure": "a calculated one from the Materials Project"}, "values": {"net_doping_per_cm3": [1e+18, 1e+19, 1e+20, 1e+21], "seebeck_coefficient_microvolt_per_K": {"300 K": [-10, -10, -10, -10], "600 K": [-19, -19, -19, -20], "900 K": [-26, -26, -27, -29]}, "seebeck_coefficient_with_scattering_by_density_of_states_microvolt_per_K": {"300 K": [4, 4, 4, 6], "600 K": [9, 9, 9, 11], "900 K": [13, 13, 13, 16]}, "seebeck_coefficient_by_axis_microvolt_per_K": {"a": {"300 K": [-10, -10, -10, -10], "600 K": [-19, -19, -20, -19], "900 K": [-27, -27, -27, -27]}, "c": {"300 K": [-9, -9, -10, -13], "600 K": [-17, -17, -19, -27], "900 K": [-23, -23, -26, -41]}}, "conductivity_over_relaxation_time_1e18_per_ohm_m_s": {"300 K": [120, 120, 120, 150], "600 K": [120, 120, 120, 150], "900 K": [120, 120, 120, 150]}, "conductivity_over_relaxation_time_by_axis_1e18_per_ohm_m_s": {"a": {"300 K": [150, 150, 150, 190], "600 K": [150, 150, 150, 190], "900 K": [150, 150, 150, 180]}, "c": {"300 K": [54, 54, 56, 71], "600 K": [55, 55, 56, 71], "900 K": [56, 56, 57, 73]}}, "undoped_seebeck_coefficient_microvolt_per_K": {"300 K": -10, "600 K": -19, "900 K": -26}, "undoped_seebeck_coefficient_with_scattering_by_density_of_states_microvolt_per_K": {"300 K": 4, "600 K": 9, "900 K": 13}, "undoped_seebeck_coefficient_by_axis_microvolt_per_K": {"a": {"300 K": -10, "600 K": -19, "900 K": -27}, "c": {"300 K": -9, "600 K": -17, "900 K": -23}}, "undoped_conductivity_over_relaxation_time_1e18_per_ohm_m_s": {"300 K": 120, "600 K": 120, "900 K": 120}, "undoped_conductivity_over_relaxation_time_by_axis_1e18_per_ohm_m_s": {"a": {"300 K": 150, "600 K": 150, "900 K": 150}, "c": {"300 K": 54, "600 K": 55, "900 K": 56}}, "undoped_carriers_of_each_sign_per_cm3": {"300 K": 5.3e+20, "600 K": 5.4e+20, "900 K": 5.8e+20}, "fermi_level_above_the_conduction_band_bottom_eV": {"300 K": [0.27, 0.27, 0.29, 0.44], "600 K": [0.26, 0.26, 0.28, 0.44], "900 K": [0.25, 0.25, 0.27, 0.43]}, "conductivity_mass_in_electron_masses": {"300 K": [0.31, 0.31, 0.31, 0.39], "600 K": [0.32, 0.32, 0.33, 0.4], "900 K": [0.34, 0.34, 0.35, 0.41]}, "seebeck_mass_in_electron_masses": {"300 K": [0.82, 0.82, 0.82, 0.87], "600 K": [0.83, 0.83, 0.84, 0.89], "900 K": [0.85, 0.85, 0.86, 0.91]}, "highest_power_factor_over_relaxation_time_1e10_W_per_m_K2_s": {"300 K": 1.5, "600 K": 5.9, "900 K": 12}, "doping_at_that_power_factor_per_cm3": {"300 K": 9e+20, "600 K": 1e+21, "900 K": 1e+21}, "seebeck_coefficient_at_that_power_factor_microvolt_per_K": {"300 K": -10, "600 K": -20, "900 K": -29}, "overlap_of_these_bands_eV": 1.27}, "ground_state": {"method": "r²SCAN", "program": "our DFT code", "energy_above_hull_meV_per_atom": 30, "magnetic_order_without_4f_moments": "none"}, "notes_on_the_results": {"notes": ["The bands are r²SCAN's, corrected by a fit to HSE06's own levels at 58 k-points. Near the edges the fit misses a point that is left out of it by about 5 meV, on average.", "The bands have an overlap of 1.27 eV, against an overlap of 1.07 eV in r²SCAN. A narrow gap or an overlap can change much with the method, and these results with it. The 4f electrons of Tm are held in the core. That leaves out their moments, which would scatter the carriers, and their levels, which may lie in the gap and trap them.", "Within 0.3 eV of their bottom, the conduction bands have minima at M (3 valleys). Valleys with a barrier of under 15 meV between them count as one.", "These bands leave out spin–orbit coupling, which our DFT code can't give with the PAW files that we made to hold 4f in the core. It would change the coefficient wherever it splits or moves a band's edge. In VASP's r²SCAN, the bands have an overlap of 1.06 eV with it, and an overlap of 1.07 eV without.", "BoltzTraP2 interpolated the bands from 669 k-points that symmetry leaves distinct, and misses further points in and around the overlap by about 3 meV.", "If the real crystal has a gap, even HSE06 may leave it too narrow or closed, since the structure was relaxed without one, which can move the bonds that set it.", "The undoped crystal's own electrons and holes change the coefficient by 10 μV/K or more up to 10²¹ per cm³ at 300 K, up to 10²¹ at 600 K and up to 10²¹ at 900 K, and the second set's often at heavier doping and lower temperature too. Those values hang on the overlap, and on giving electrons and holes the same relaxation time.", "The undoped values hang on the overlap, and the coefficient above all on the assumption that electrons and holes have the same relaxation time. At 300, 600 and 900 K the two sets disagree even in its sign, so the bands alone don't settle it.", "The highest power factor is sought among the dopings of 10¹⁷ to 10²¹ per cm³ that give the coefficient the carriers' own sign, and leave the Fermi level within 0.5 eV of the overlap. At 600 and 900 K it is still rising at one of those limits. At 300, 600 and 900 K its coefficient is under 100 μV/K in size, so the carriers' own conduction of heat would leave a poor thermoelectric.", "The remaining notes are on the crystal's structure and ground state.", "The crystal lies 30 meV per atom above another structure of this formula, one from OQMD in space group F-43m."]}, "run_times": {"this_property": ["Our DFT code, r²SCAN single point with band energies, 7 runs (6 atoms, 486 k-points): from 13 s (bands at 3 k-points) to 31 s (bands at 246 k-points) on 4 vCPUs (AMD EPYC), summing to 2.5 min.", "Gaussian-process model of a hybrid's correction to the bands, 3 runs: 1 to 2 s each on 4 vCPUs (AMD EPYC), summing to 4 s.", "Our DFT code, HSE06 single point with band energies, 2 runs (6 atoms, 75 k-points, light settings): 2.6 min (bands at 20 k-points) and 2.8 min (bands at 28 k-points) on 16 vCPUs (AMD EPYC).", "BoltzTraP2, band interpolation and Boltzmann transport (6 atoms, 11 bands, 669 irreducible k-points): 31 s on 4 vCPUs (AMD EPYC).", "BoltzTraP2, band interpolation and search for valleys (6 atoms, 11 bands, 669 irreducible k-points): 25 s on 4 vCPUs (AMD EPYC).", "Together these used 1.7 vCPU-hours."]}}